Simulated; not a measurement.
{"formula": "TiVMn2", "space_group": "P4/mmm", "property": "magnetic ground state among collinear orders", "method": {"name": "r²SCAN", "program": "dft", "known_error": "On metals of V to Ni other than oxides and halides in our tests, it told rightly whether a magnet has a net moment or is an antiferromagnet in 82 of 96, made strong magnets' net moments 14% too large on average, and gave moments to 13 of 22 that have no magnetic order. Its competing phases and elements may have used any of our builds. Put on one zero, their energies agreed within 0.13 meV per atom in nine of ten, but about one magnetic run in fifty ended in another state."}, "notes": ["The moments are spins alone, and a site's is that within a sphere whose radius is about 0.4 of its atom's shortest bond.", "Moments that are too large can reverse the polarisation's sign, as they do in iron.", "In our tests r²SCAN made most magnetic metals' net moments too large, a few by over half. A weak moment can be several times too large, and even a large one may not be real."], "caution": "Some of these results are doubtful; see the notes after them.", "values": {"magnetic_order": "ferrimagnetic", "kind_of_order_is_decided_in_this_method": true, "net_moment_μB_per_formula_unit": 1.06, "magnetisation_T": 0.23, "site_moments_μB": {"Ti": -0.95, "V": -1.81, "Mn": 2.31}, "spin_polarisation_at_fermi_level_percent": -48, "list_of_orders": [{"order": "the ground state's order (spins opposed in all of the Mn–V pairs at 2.55 Å, all of the Mn–Ti pairs at 2.65 Å, none of the Mn–Mn pairs at 2.90 Å, none at 2.97 Å and none at 3.24 Å)", "energy_meV_per_magnetic_atom": 0}, {"order": "spins opposed in all of the Mn–V pairs at 2.55 Å, none of the Mn–Mn pairs at 2.90 Å, none at 2.97 Å and all at 3.24 Å (no moment on Ti)", "energy_meV_per_magnetic_atom": 37}, {"order": "spins opposed in all of the Mn–Mn pairs at 2.90 Å, none at 2.97 Å and all at 3.24 Å (no moment on Ti, no moment on V and 0.5 μB on Mn)", "energy_meV_per_magnetic_atom": 207}]}, "structure": {"cell": {"a": 2.973, "c": 6.077}, "sites": [["Ti", "1a", 0, 0, 0], ["V", "1b", 0, 0, 0.5], ["Mn", "2h", 0.5, 0.5, 0.2622]], "relaxed_in": "r²SCAN", "starting_structure": "a calculated one from the Open Quantum Materials Database"}, "ground_state": {"method": "r²SCAN", "program": "dft", "energy_above_hull_meV_per_atom": 6}, "notes_on_the_results": {"notes": ["By their coarse meshes of k-points, the list's energies can be several meV off.", "The polarisation is averaged over about 0.1 eV, and is negative since it favours the minority spin.", "Spins are opposed in all of the Mn–V pairs at 2.55 Å and in none of the Mn–Mn pairs at 2.89 Å.", "This is the lowest state found from 26 collinear starts. The list's distances and energies, per V or Mn atom, are from rougher runs with fewer k-points, on the structure relaxed from parallel spins. Some spins of a parallel start turned over by themselves, so there is no relaxed parallel state to compare with. The list leaves out further states, from +207 up."]}}